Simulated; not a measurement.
{"material": "amorphous Sc₂O₃", "defect": "O vacancy", "method": "These results are calculated by density functional theory, in the hybrid HSE06 unless a key names another functional. The film is modelled by 6 periodic cells, with no surface, which were chosen from 11 for a low energy and a wide gap. First the learned potential PET-MAD-S 1.6 quenched them from the melt at about 300 K/ps, with springs to keep hot anions from pairing. r²SCAN then aged each by keeping whichever of over 100 local disturbances lowered it, and r²SCAN+rVV10 relaxed it to zero stress. Plain r²SCAN then relaxed its atoms once more. Each site is a random O atom of a cell. The film only relaxes about the defect, and isn't melted or annealed with it. The search can move the defect by a bond or more, and to another place at each charge. Our plane-wave PAW DFT code relaxed each charge at fixed volume and spin, first in r²SCAN (500 eV) from distorted starts and from the neighbouring charges' structures, and then in HSE06 (450 eV) from the best of those, at Γ. Spin–orbit coupling and zero-point motion are left out. Charged cells have Kumagai and Oba's correction, and vertical levels that of Gake et al., both in our own code, with the film's dielectric constants from perturbation theory in r²SCAN, at Γ in one to three of its cells.", "known_error": "In our tests, mostly on vacancies, H and main-group guests in oxides and nitrides, a site's thermodynamic level in HSE06 moved by 0.05 eV in VASP at the same structures (root mean square), by 0.2 in a cell four times as large, and by 0.2 with 60% more starts, which moved a mean of six sites by 0.1. Most hardly moved, and a few by 1 eV or more. Those starts moved HSE06's vertical levels by 0.4 eV, and formation energies in both HSE06 and r²SCAN by 0.2, apart from two sites in Si₃N₄. Where we compared them, HSE06's gaps of such cells lay from about 1.5 eV under measured ones (SiO₂ and AlN) to about 1 over (Nb₂O₅), so whether a level near an edge is in a real film's gap isn't settled.", "check_against_measurements": "In HSE06, eleven vertical levels in amorphous oxides were 0.9 eV from measured absorption, photoemission and detrapping energies (root mean square), which misses our bar of 0.6, though an absorption also has the attraction that these leave out. The error in a change was 1.2 eV, against 2.1 for predicting none. HSE06's thermodynamic levels in two silicate glasses failed against redox potentials in melts: under 80% of pairs were in order, and changes were worse than predicting none. A melt compensates each charge and these cells don't, and the errors follow the defect's charge, by about 1 eV for each unit.", "definitions": "A level is the Fermi level at which two relaxed charges are equal in energy, whatever barrier lies between them. A vertical level keeps the atoms of its first charge, and has no attraction between electron and hole. Each method's edges are its own highest filled and lowest empty levels of the same cell with nothing added. They can be tail states, and they and the film's own traps can lie on the miscoordinated atoms that a fast quench leaves. U is the level at which a charge gains an electron less that at which it loses one. It is given only at sites where every carrier is on or beside the defect, so its mean needn't be the difference of the mean levels. A carrier counts as spread if under about half of it lies in a sphere of 15 atoms' volume. So small a cell can't hold a shallow, hydrogen-like state. A state with no unpaired electron is spin-restricted. Each method has its own state of each charge, which is the lowest that it found, except that one with a spread carrier has to be 0.7 eV lower to count, and one with a carrier trapped elsewhere 0.5 eV. Charges that weren't tried can be lower, as the film itself can trap further carriers. A bond is any contact within 0.45 Å of the covalent radii's sum that no third atom bridges at over 80°. Formation energies have the Fermi level at the method's own valence edge, and exchange atoms with O₂ molecules. They leave out what the glass itself gained, where undoing the defect shows a gain. That as first relaxed is of the vacancy where it was made, with no search. An atom's spin or share is that in its Voronoi cell.", "charges_tried": ["+2", "+1", "0", "−1", "−2"], "site": "2 of 6", "place_angstrom": [8.08, 3.59, 1.12], "bonds_of_the_O_that_was_there_in_r2scan": "Sc at 2.05, Sc at 2.07, Sc at 2.08, Sc at 2.28 Å", "the_host_cells_atoms_by_number_of_bonds_in_r2scan": {"O": {"3": 11, "4": 45, "5": 7}, "Sc": {"5": 8, "6": 30, "7": 4}}, "structure_before_relaxing_made_from_the_r2scan_host": {"lattice_angstrom": [[10.679, -0.24, -0.028], [-0.235, 10.701, 0.098], [-0.025, 0.101, 10.913]], "positions_angstrom": {"O1": [5.92, 8.95, 7.25], "O2": [6.5, 0.96, 1.56], "O3": [4.73, 3.15, 10.09], "O4": [3.81, 9.25, 5.46], "O5": [9.81, 4.94, 9.51], "O6": [1.84, 2.61, 9.66], "O7": [7.62, 6.35, 4.8], "O8": [2.94, 4.02, 7.15], "O9": [4.9, 6.62, 2.49], "O10": [10.43, 7.69, 9.77], "O11": [0.27, 3.4, 7.5], "O12": [9.78, 7.19, 1.46], "O13": [8.66, 9.43, 6.65], "O14": [5.4, 3.87, 2.18], "O15": [4.37, 1.11, 4.86], "O16": [0.79, 4.89, 5.34], "O17": [3.0, 8.47, 8.51], "O18": [10.64, 4.6, 1.45], "O19": [6.37, 9.04, 4.39], "O20": [2.04, 5.55, 9.33], "O21": [6.69, 1.15, 6.98], "O22": [1.56, 1.5, 5.84], "O23": [7.28, 8.79, 1.49], "O24": [6.85, 0.42, 9.81], "O25": [7.48, 5.99, 2.14], "O26": [5.34, 8.42, 10.46], "O27": [2.29, 5.14, 2.94], "O28": [6.1, 3.7, 5.0], "O29": [8.24, 4.05, 6.85], "O30": [1.29, 0.36, 8.32], "O31": [7.5, 6.68, 7.44], "O32": [1.8, 9.59, 10.68], "O33": [0.9, 9.57, 5.97], "O34": [9.41, 0.89, 8.47], "O35": [2.54, 3.85, 0.85], "O36": [9.06, 3.63, 4.31], "O37": [9.48, 1.37, 5.72], "O38": [9.7, -0.19, 11.23], "O39": [3.92, 1.31, 7.78], "O40": [8.03, 8.69, 9.21], "O41": [1.45, 1.08, 0.92], "O42": [2.27, 7.43, 3.95], "O43": [7.36, 2.96, 9.67], "O44": [1.53, 10.26, 3.21], "O45": [9.19, 9.48, 3.32], "O46": [4.82, 6.32, 5.17], "O47": [4.97, 6.29, 7.97], "O48": [2.33, 6.69, 6.5], "O49": [10.19, 6.74, 4.07], "O50": [10.32, 6.41, 6.93], "O51": [7.57, 6.5, 10.36], "O52": [10.01, 2.49, 10.49], "O53": [8.98, 1.26, 2.2], "O54": [6.88, 1.05, 4.25], "O55": [2.14, 6.92, 0.93], "O56": [3.67, 1.61, 2.14], "O57": [4.33, 9.41, 2.17], "O58": [0.57, 2.4, 3.29], "O59": [5.45, 3.69, 7.64], "O60": [4.99, 5.65, 10.79], "O61": [4.11, 0.42, 10.58], "O62": [3.42, 3.53, 4.47], "Sc63": [9.56, 3.13, 2.46], "Sc64": [4.39, 2.8, 6.05], "Sc65": [9.19, 6.71, 8.6], "Sc66": [9.34, 5.32, 5.41], "Sc67": [2.61, 10.26, 1.5], "Sc68": [2.02, 2.23, 7.72], "Sc69": [4.03, 4.77, 8.87], "Sc70": [5.4, 2.01, 3.08], "Sc71": [3.97, 7.75, 6.91], "Sc72": [6.36, 5.16, 6.64], "Sc73": [5.76, 1.93, 8.77], "Sc74": [3.26, 2.12, 0.15], "Sc75": [9.01, 8.55, 0.05], "Sc76": [5.55, 10.08, 0.5], "Sc77": [1.72, 7.7, 9.99], "Sc78": [8.94, 5.42, 0.62], "Sc79": [-0.39, 10.89, 6.84], "Sc80": [1.17, 5.24, 7.44], "Sc81": [2.37, 3.09, 2.8], "Sc82": [7.77, 2.39, 5.55], "Sc83": [7.61, 10.4, 8.22], "Sc84": [6.18, 7.11, 0.94], "Sc85": [0.82, 4.22, 10.56], "Sc86": [7.37, 8.13, 5.98], "Sc87": [0.87, 7.71, 5.48], "Sc88": [8.61, 7.55, 3.05], "Sc89": [3.53, 5.56, 1.33], "Sc90": [5.51, 10.53, 5.68], "Sc91": [6.29, 7.58, 8.94], "Sc92": [2.85, 10.33, 9.07], "Sc93": [9.14, 3.12, 8.57], "Sc94": [0.04, 0.42, 2.34], "Sc95": [6.23, 3.95, 0.29], "Sc96": [0.89, 6.57, 2.48], "Sc97": [4.29, 8.16, 3.73], "Sc98": [7.44, 10.43, 3.02], "Sc99": [6.1, 5.31, 3.58], "Sc100": [2.54, -0.04, 4.89], "Sc101": [2.83, 5.45, 4.86], "Sc102": [0.22, 2.91, 5.29], "Sc103": [8.21, 1.5, 0.21], "Sc104": [0.36, 1.0, 10.06]}}, "gap_in_hse06_ev": 5.66, "gap_in_r2scan_ev": 4.41, "levels": [{"charges": "+2/+1", "above_valence_edge_in_hse06_ev": 4.0, "below_conduction_edge_in_hse06_ev": 1.67, "above_valence_edge_in_r2scan_ev": 3.16}, {"charges": "+1/0", "above_valence_edge_in_hse06_ev": 4.23, "below_conduction_edge_in_hse06_ev": 1.44, "above_valence_edge_in_r2scan_ev": 3.49}, {"charges": "0/−1", "above_valence_edge_in_hse06_ev": 4.98, "below_conduction_edge_in_hse06_ev": 0.69, "above_valence_edge_in_r2scan_ev": 4.16}, {"charges": "−1/−2", "above_valence_edge_in_hse06_ev": 5.29, "below_conduction_edge_in_hse06_ev": 0.37, "above_valence_edge_in_r2scan_ev": 4.42}], "vertical_levels": [{"from_charge": "+2", "to_charge": "+1", "above_valence_edge_in_hse06_ev": 5.19, "below_conduction_edge_in_hse06_ev": 0.48}, {"from_charge": "+1", "to_charge": "+2", "above_valence_edge_in_hse06_ev": 2.34, "below_conduction_edge_in_hse06_ev": 3.33}, {"from_charge": "+1", "to_charge": "0", "above_valence_edge_in_hse06_ev": 5.05, "below_conduction_edge_in_hse06_ev": 0.61}, {"from_charge": "0", "to_charge": "+1", "above_valence_edge_in_hse06_ev": 3.32, "below_conduction_edge_in_hse06_ev": 2.34}, {"from_charge": "−1", "to_charge": "0", "above_valence_edge_in_hse06_ev": 4.13, "below_conduction_edge_in_hse06_ev": 1.53}, {"from_charge": "−1", "to_charge": "−2", "above_valence_edge_in_hse06_ev": 5.99, "below_conduction_edge_in_hse06_ev": -0.32, "notes_on_hse06": ["Here it lies within the conduction band."]}, {"from_charge": "−2", "to_charge": "−1", "above_valence_edge_in_hse06_ev": 4.38, "below_conduction_edge_in_hse06_ev": 1.29}], "u_by_charge_in_hse06_ev": {"+1": 0.23, "0": 0.75, "−1": 0.32}, "neutral_formation_energy_as_first_relaxed_in_hse06_ev": 6.44, "neutral_formation_energy_as_first_relaxed_in_r2scan_ev": 6.63, "states_in_hse06": [{"charge": "+2", "unpaired_electrons": 0, "lowest_of_the_charges_tried_at_fermi_levels": "below 4.00 eV", "formation_energy_in_hse06_ev": -1.93, "formation_energy_in_r2scan_ev": -0.17, "correction_included_in_hse06_ev": 0.13, "O_atoms_that_moved_over_1.2_angstrom_and_may_have_moved_the_defect": 1, "unpaired_electrons_tried_in_either_method": [0], "starts": {"HSE06": 1, "r²SCAN": 12}, "largest_force_ev_per_angstrom": 0.033, "relaxed_positions_of_atoms_that_moved_over_0.15_angstrom": {"O7": [7.67, 6.44, 4.49], "O9": [5.09, 6.6, 2.49], "O10": [10.4, 7.47, 9.94], "O23": [7.36, 8.65, 1.59], "O25": [7.99, 4.43, 1.42], "O28": [6.09, 3.75, 5.17], "O34": [9.31, 0.96, 8.61], "O40": [8.15, 8.71, 9.1], "O43": [7.38, 2.93, 9.87], "O45": [9.2, 9.68, 3.36], "O51": [7.63, 6.66, 10.41], "O53": [8.9, 1.43, 2.07], "Sc63": [9.48, 3.3, 2.38], "Sc65": [9.24, 6.81, 8.48], "Sc72": [6.4, 5.07, 6.81], "Sc78": [9.23, 5.56, 0.33], "Sc88": [8.74, 7.79, 3.11], "Sc94": [0.01, 0.59, 2.33], "Sc99": [5.99, 5.26, 3.78], "Sc103": [8.27, 1.27, 0.04]}}, {"charge": "+1", "unpaired_electrons": 1, "carriers": "on or beside the defect", "lowest_of_the_charges_tried_at_fermi_levels": "above 4.00 eV and below 4.23 eV", "formation_energy_in_hse06_ev": 2.07, "formation_energy_in_r2scan_ev": 2.99, "correction_included_in_hse06_ev": 0.01, "O_atoms_that_moved_over_1.2_angstrom_and_may_have_moved_the_defect": 1, "atoms_with_most_spin": [{"atom": "Sc63", "spin": 0.33, "from_where_the_vacancy_was_made_angstrom": 2.0, "bonds": "O at 1.98, O at 2.01, O at 2.03, O at 2.08 Å"}, {"atom": "Sc94", "spin": 0.2, "from_where_the_vacancy_was_made_angstrom": 4.5, "bonds": "O at 2.03, O at 2.09, O at 2.10, O at 2.16, O at 2.23 Å"}, {"atom": "Sc103", "spin": 0.15, "from_where_the_vacancy_was_made_angstrom": 2.3, "bonds": "O at 2.10, O at 2.13, O at 2.17, O at 2.19, O at 2.26, O at 2.27 Å"}], "unpaired_electrons_tried_in_either_method": [1], "starts": {"HSE06": 1, "r²SCAN": 23}, "largest_force_ev_per_angstrom": 0.036, "relaxed_positions_of_atoms_that_moved_over_0.15_angstrom": {"O2": [6.7, 0.92, 1.55], "O38": [9.64, -0.08, 11.34], "O53": [8.08, 3.53, 1.13], "Sc98": [7.33, 10.3, 3.04]}}, {"charge": "0", "unpaired_electrons": 0, "carriers": "on or beside the defect", "lowest_of_the_charges_tried_at_fermi_levels": "above 4.23 eV and below 4.98 eV", "formation_energy_in_hse06_ev": 6.3, "formation_energy_in_r2scan_ev": 6.48, "O_atoms_that_moved_over_1.2_angstrom_and_may_have_moved_the_defect": 1, "other_minima": [{"uncorrected_energy_over_this_in_hse06_ev": 0.13, "unpaired_electrons": 0}, {"uncorrected_energy_over_this_in_hse06_ev": 0.6, "unpaired_electrons": 2}], "unpaired_electrons_tried_in_either_method": [0, 2], "starts": {"HSE06": 3, "r²SCAN": 29}, "largest_force_ev_per_angstrom": 0.024, "relaxed_positions_of_atoms_that_moved_over_0.15_angstrom": {"O53": [8.08, 3.55, 1.13]}}, {"charge": "−1", "unpaired_electrons": 1, "carriers": "on or beside the defect", "lowest_of_the_charges_tried_at_fermi_levels": "above 4.98 eV and below 5.29 eV", "formation_energy_in_hse06_ev": 11.28, "formation_energy_in_r2scan_ev": 10.64, "correction_included_in_hse06_ev": 0.15, "O_atoms_that_moved_over_1.2_angstrom_and_may_have_moved_the_defect": 1, "atoms_with_most_spin": [{"atom": "Sc95", "spin": 0.33, "from_where_the_vacancy_was_made_angstrom": 2.0, "bonds": "O at 2.05, O at 2.05, O at 2.12, O at 2.13, O at 2.27 Å"}, {"atom": "Sc78", "spin": 0.19, "from_where_the_vacancy_was_made_angstrom": 2.0, "bonds": "O at 2.05, O at 2.10, O at 2.12, O at 2.16, O at 2.30 Å"}, {"atom": "Sc84", "spin": 0.15, "from_where_the_vacancy_was_made_angstrom": 3.9, "bonds": "O at 2.05, O at 2.07, O at 2.15, O at 2.16, O at 2.19 Å"}], "unpaired_electrons_tried_in_either_method": [1], "starts": {"HSE06": 1, "r²SCAN": 29}, "largest_force_ev_per_angstrom": 0.021, "relaxed_positions_of_atoms_that_moved_over_0.15_angstrom": {"O25": [8.05, 3.5, 1.21], "O51": [7.69, 6.69, 10.32]}}, {"charge": "−2", "unpaired_electrons": 0, "carriers": "on or beside the defect", "lowest_of_the_charges_tried_at_fermi_levels": "above 5.29 eV", "formation_energy_in_hse06_ev": 16.57, "formation_energy_in_r2scan_ev": 15.06, "correction_included_in_hse06_ev": 0.4, "O_atoms_that_moved_over_1.2_angstrom_and_may_have_moved_the_defect": 1, "shortest_new_or_shortened_unbridged_contacts_between_the_films_cations": ["Sc78–Sc99 at 3.33 Å"], "unpaired_electrons_tried_in_either_method": [0], "starts": {"HSE06": 1, "r²SCAN": 24}, "largest_force_ev_per_angstrom": 0.029, "relaxed_positions_of_atoms_that_moved_over_0.15_angstrom": {"O5": [10.01, 4.88, 9.2], "O14": [5.25, 3.79, 2.14], "O25": [7.97, 3.56, 1.29], "O32": [1.9, 9.49, 10.74], "O46": [4.74, 6.43, 5.31], "Sc78": [8.72, 5.48, 0.87], "Sc99": [6.41, 5.19, 3.25]}}]}